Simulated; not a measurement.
{"formula": "FrSn5Cl11", "space_group": "C2/m", "property": "relaxed structure and formation energy", "method": {"name": "r²SCAN+rVV10", "program": "dft", "known_error": "On compounds with a large volume per atom in our tests, it missed measured formation enthalpies by 0.06 eV per atom and volumes by 1.7% on average."}, "notes": ["A learned potential took the relaxation's first steps, and DFT finished it. No distortion of lower symmetry was looked for, except any that an order of spins or orbitals brings, so the crystal may be unstable against one.", "The values with spin–orbit coupling rest on a further run, with no atom moved. All the others leave it out.", "The hull is built from a list of measured and predicted phases of these elements, in the same method. Most of those were relaxed by a learned potential and then loosely by DFT, which in a few left the potential's cell as it was.", "A label such as Sn1 counts that element's sites, in the structure's order.", "Our list of phases has no other structure of this formula, so none was compared.", "Nearly all the compounds of Fr from which the hull is built are copies of like elements' compounds, so a missing competing phase is likelier than usual.", "Francium has no stable isotope, so this crystal is radioactive.", "The gap of a halide in r²SCAN+rVV10 is typically 25 to 35% too narrow, by our tests."], "values": {"formation_energy_eV_per_atom": -1.302, "energy_above_hull_meV_per_atom": 61, "band_gap_eV": 2.87, "gap_is_direct": false, "least_direct_gap_eV": 3.16, "density_g_per_cm3": 3.95, "volume_Å3_per_atom": 29.85, "magnetic_order": "none", "formation_energy_with_spin_orbit_eV_per_atom": -1.292, "band_gap_with_spin_orbit_eV": 2.82, "least_direct_gap_with_spin_orbit_eV": 3.09, "dimensions_of_bonding": 3, "is_polar": false, "nearest_neighbours_Å": {"Sn–Cl": 2.6, "Fr–Cl": 3.55}, "neighbours": {"Fr": "10 Cl (2 at 3.55, 4 at 3.70 and 4 at 4.05 Å) [2 more Cl at 4.70 Å]", "Sn1 and Sn2": "6 Cl at 2.60 to 3.17 Å [more Cl from 3.61 Å]", "Cl1": "4 Sn at 3.17 Å and 2 Fr at 3.55 Å", "Cl2": "3 Sn (2 at 2.83 and 1 at 2.85 Å)", "Cl3": "2 Sn at 2.60 and 2.82 Å (99° apart) and 1 Fr at 3.70 Å", "Cl4": "3 Sn (1 at 2.80, 1 at 2.87 and 1 at 2.94 Å) and 1 Fr at 4.05 Å"}, "lowest_mixture_of_other_formulas": [{"formula": "SnCl2", "space_group": "Pnma", "share_of_atoms": 0.529, "formation_energy_eV_per_atom": -1.218, "structure_is_from": "the Materials Project"}, {"formula": "FrSn2Cl5", "space_group": "I4/mcm", "share_of_atoms": 0.471, "formation_energy_eV_per_atom": -1.526, "structure_is_by_analogy": true}], "energy_above_that_mixture_meV_per_atom": 61}, "structure": {"cell": {"a": 11.657, "b": 12.997, "c": 7.095, "beta": 109.25}, "sites": [["Fr", "2a", 0, 0, 0], ["Sn", "2b", 0, 0.5, 0], ["Sn", "8j", 0.1917, 0.1738, 0.7056], ["Cl", "2c", 0, 0, 0.5], ["Cl", "4i", 0.3126, 0, 0.6209], ["Cl", "8j", 0.1123, 0.2338, 0.3015], ["Cl", "8j", 0.1697, 0.3697, 0.8989]], "relaxed_in": "r²SCAN+rVV10", "before_relaxation": {"source": "a guess, made by putting other elements into another crystal's structure, with its cell estimated from like compounds, by learned potentials and a fit to DFT's volumes", "space_group": "C2/m", "cell": {"a": 12.088, "b": 12.941, "c": 7.525, "beta": 111.68}, "sites": [["Fr", "2a", 0, 0, 0], ["Sn", "2b", 0, 0.5, 0], ["Sn", "8j", 0.195, 0.1759, 0.7018], ["Cl", "2c", 0, 0, 0.5], ["Cl", "4i", 0.3108, 0, 0.6306], ["Cl", "8j", 0.1218, 0.2207, 0.2996], ["Cl", "8j", 0.164, 0.3653, 0.9191]]}}, "notes_on_the_results": {"notes": ["Through its 6 Cl, Sn1 shares edges with 4 Sn, and corners with 4 Sn (Sn–Cl–Sn 143°). Through its 6 Cl, Sn2 shares edges with 4 Sn, and corners with 3 Sn (Sn–Cl–Sn 89 to 180°). That count leaves out Fr.", "The formation energy is relative to bcc Fr (a calculated form, as the solid has never been made), grey Sn and Cl₂ molecules.", "The relaxed crystal is itself among the listed phases, one built by analogy with a form of CsSn₅Cl₁₁.", "No moments survive from a start with parallel spins.", "The band gap is indirect, from Γ to the zone-boundary point k = (0, 1, 0). The least direct gap lies at the zone-boundary point k = (1, 0, −0.5). Here k is in the reciprocal axes of the conventional cell."]}, "run_times": {"relaxation_and_ground_state": ["The learned potential PET-MAD, first guess at the structure, which DFT may not use (17 atoms): 13 s on 4 vCPUs (AMD EPYC).", "r²SCAN+rVV10 single point, 2 runs (17 atoms): 10 s (90 k-points) and 43 s (24 k-points, spin-polarised) on 16 vCPUs.", "r²SCAN+rVV10 single point (17 atoms, 12 k-points): 48 s on 4 vCPUs (Intel Xeon).", "r²SCAN+rVV10 relaxation (17 atoms, 24 k-points, 14 steps): 76 s on 16 vCPUs (AMD EPYC).", "r²SCAN+rVV10 single point with band energies, 2 runs (17 atoms, 24 k-points): 9 s (bands at 26 k-points) and 12 s (bands at 68 k-points) on 16 vCPUs (AMD EPYC).", "r²SCAN+rVV10+SOC single point with band energies (17 atoms, 12 k-points, bands at 11 k-points): 75 s on 16 vCPUs (Intel Xeon).", "Together these used 64 vCPU-minutes."]}}